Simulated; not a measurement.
{"formula": "Ca2Ag4Al3", "space_group": "Cmce", "property": "plasma frequency and Fermi velocity", "method": {"name": "r²SCAN", "program": "The DFT code and BoltzTraP2 26.3.1", "known_error": "In our tests on 28 metals, its plasma frequencies missed the measured ones by 13% in the median and were mostly too high, most of all in the magnets Fe and FeSn, at 1.7 and 2.6 times the measured."}, "notes": ["BoltzTraP2 interpolated the bands from 4796 irreducible k-points. The sums over the Fermi surface are at 300 K, without spin–orbit coupling. The plasma frequency is Drude's, unscreened. All electrons are taken to have one mean free path λ, which isn't calculated. Correlations that make electrons heavier are left out."], "structure": {"cell": {"a": 5.726, "b": 16.103, "c": 7.859}, "sites": [["Ca", "8f", 0, 0.1021, 0.4], ["Ag", "8e", 0.25, 0.4315, 0.25], ["Ag", "8f", 0, 0.1779, 0.0151], ["Al", "4a", 0, 0, 0], ["Al", "8e", 0.25, 0.2643, 0.25]], "relaxed_in": "r²SCAN", "starting_structure": "a calculated one from the Alexandria database"}, "values": {"plasma_frequency_eV": 4.14, "rms_fermi_velocity_1e5_m_per_s": 5.92, "resistivity_times_mean_free_path_1e-16_ohm_m2": 18.6, "lowest_plasma_frequency_eV": 3.67, "highest_plasma_frequency_eV": 4.43, "resistivity_times_mean_free_path_along_best_axis_1e-16_ohm_m2": 17.1, "resistivity_times_mean_free_path_along_worst_axis_1e-16_ohm_m2": 22.5}, "ground_state": {"method": "r²SCAN", "program": "dft", "energy_above_hull_meV_per_atom": 38, "magnetic_order": "none"}, "notes_on_the_results": {"notes": ["The plasma frequency is 4.43 eV along b, 4.27 along c and 3.67 along a, with a root mean square of 4.14. On their own k-mesh, these sums have 0.38 states per eV and atom at the Fermi level.", "The resistivity times λ is 17.1 × 10⁻¹⁶ Ω m² along b, 17.1 along c and 22.5 along a, with a harmonic mean of 18.6."]}, "run_times": {"this_property": ["r²SCAN single point with band energies, 17 runs (18 atoms, 144 k-points): from 16 s (bands at 45 k-points) to 72 s (bands at 893 k-points) on 16 vCPUs, summing to 12 min.", "BoltzTraP2, band interpolation and Boltzmann transport, 5 runs (18 atoms): from 4 s (10 bands, 45 irreducible k-points) to 24 s (10 bands, 1,785 irreducible k-points) on 4 vCPUs (AMD EPYC), summing to 47 s.", "BoltzTraP2, band interpolation and Boltzmann transport (18 atoms, 10 bands, 4,796 irreducible k-points): 71 s on 32 vCPUs (Intel Xeon).", "Together these used 3.8 vCPU-hours."]}}